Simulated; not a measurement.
{"stack_from_the_bottom_up": "Ir(111) | Mo-terminated Mo3Al(001)", "subject": "The electrical resistance and the adhesion of a clean, sharp join of two conductors, as at the floor of a via in a chip's wiring.", "series": ["Sharp joins with Ir(111) (what changes is the other conductor, and with it the match of the lattices)", "Sharp joins with Mo-terminated Mo3Al(001) (what changes is the other conductor, and with it the match of the lattices)"], "method": {"structure": "Plane-wave PAW r²SCAN in our DFT code, at 0 K, with a smooth cutoff centred on 570 eV and no spin–orbit coupling. The slab has 135 atoms and 97 Å², with vacuum beyond it and a dipole correction. Its crystals share one plane lattice, at which each bulk was relaxed along the normal. Each lead's outer planes keep that bulk's spacing, and the upper ones move as one block. The rest was relaxed with 10 k-points in the plane and 0.2 eV of Gaussian smearing, without spin.", "search": "The learned potentials PET-MAD-XS and PET-MAD proposed forms, in 675 relaxations and short anneals. Those varied each crystal's translation and twin, and the number of each lead's atoms at its face (by whole formula units), which come from or go to its bulk. 2 of 2 independent searches ended within 0.01 J/m² of PET-MAD's lowest. r²SCAN relaxed 6 forms, and the lowest that kept both leads' crystals whole is given. The faces, their terminations and orientation, and the repeat were chosen, and not searched. Each material's atoms were kept near their own face, so deeper mixing and reaction weren't tried.", "resistance": "Landauer transmission at zero bias between two semi-infinite perfect crystals, from plane-wave PAW DFT in our DFT code, in r²SCAN, PBEsol, LAK (the meta-GGA of Lebeda, Aschebrock and Kümmel) and PBEsol+SOC (with spin–orbit coupling), all on one structure. The junction's potential comes from a slab of 306 atoms, with about 15 Å or more of each crystal, k-points that span 38 Å or more, a Gaussian smearing of 0.1 eV and no search for lower electronic states. Each crystal's potential comes from a bulk run of its own. The plane waves fade out smoothly around 570 eV in r²SCAN, 330 eV in PBEsol, 570 eV in LAK and 330 eV in PBEsol+SOC. The conductance per area, G, is averaged over the electrons' energies at 300 K, with the atoms at rest, and is summed over 52 inequivalent k-points in r²SCAN, on a fixed mesh of 10×10. With G₁ and G₂ the perfect crystals' ballistic conductances, the specific resistance is 1/G − (1/G₁ + 1/G₂)/2, a formula that takes the arriving electrons' directions to be randomised. 1 fΩ m² is 10⁻¹⁵ Ω m².", "adhesion": "The work of adhesion parts two materials. A bare lead is left with a perfect, pure face, for which any atoms come from or go to its bulk. Each half keeps the stack's plane lattice, and was shaken and relaxed by r²SCAN, with no search for reconstructions. The energies are single points with 18 k-points and 0.15 eV of smearing, extrapolated to none, each with a search for lower electronic states, which tries other magnetic orders in r²SCAN only. PBEsol and RPBE use r²SCAN's structures, scaled evenly to their own mean volume of the two leads."}, "checks_and_errors": {"resistance": "This method missed its lab check. On sharp joins of 27 pairs of elemental metals, the main method differed from the resistances measured in cold, mostly sputtered multilayers by a factor of 1.8 on average, with 16 too high, and several off by over threefold. A magnet counted by a quarter of the sum of its two spins' resistances. Without the 4 pairs that mix most in those samples the mean factor was 1.6. Where two pairs' measurements differ by over 75%, it ordered them rightly 83% of the time. Through a layer of h-BN it was many orders of magnitude under the one measurement, whose transferred sheet may not have been in clean contact. We found no usable measurement for a conducting liner, a residue or a compound's join. As a second code, SIESTA with TBtrans repeated 88 of our smaller junctions in PBEsol, on the same structures and by the same formula. Of those, 53 had a liner or residue, and 81 were drawn at random. It gave no result on 2 more. It hadn't finished 2 more. Our DFT code's whole resistance differed from SIESTA's by a median 1.9%, and by at most 17%.", "adhesion": "Works of adhesion missed our lab check, on 12 similar pairs, nearly all with Cu. Clean cells at 0 K differed from the measurements, most of which were made hot, by 99% of their size on average (10 too high).", "our_tests_of_these_stacks": "In 12 stacks, longer leads with refined k-points moved the resistance by under 4%, but by 9% through graphene. In eight, denser k-points moved the work by under 1%. Relaxing 4 Å more of each lead moved the work by up to 3%, and the resistance by up to 4% in six joins and by 5, 9 and 21% through three crystalline films. In 12 joins drawn at random, a search of twice the effort from another seed found a form over 0.01 J/m² lower once, by 0.02 J/m². Another orientation can change both values far more. ", "limits": "A real join is often rough, mixed or contaminated. A small repeat has no widely spaced misfit dislocations, and fixes the crystals' orientation and strain."}, "layers_in_r²SCAN": {"lower Ir": {"crystal": "fcc", "surface_cells": 15, "principal_strains_in_the_plane_percent": [1.5, -0.5], "strain_along_the_normal_percent": -0.2}, "upper Mo3Al": {"crystal": "A15", "surface_cells": 4, "principal_strains_in_the_plane_percent": [0.5, -1.4], "strain_along_the_normal_percent": 0.3, "least_angle_between_its_closest_rows_and_those_of_the_crystal_below_deg": 14}, "atoms_added_to_the_lower_and_the_upper_lead's_perfect_face": [-4, 0]}, "resistance": {"by_method": {"r²SCAN": {"specific_resistance_fOhm_m2": 1.89, "conductance_per_fOhm_m2": 0.3269, "perfect_crystal's_ballistic_conductance_per_fOhm_m2": {"lower Ir": 1.88, "upper Mo3Al": 0.552}, "percent_of_channels_reflected": {"lower Ir": 82.6, "upper Mo3Al": 40.8}, "percent_that_must_reflect_for_want_of_a_channel_at_the_same_wavevector_of_this_cell": {"lower Ir": 71.0, "upper Mo3Al": 0.0}, "change_in_the_resistance_on_every_other_k_point_percent": 3.6}, "PBEsol": {"specific_resistance_fOhm_m2": 1.88, "conductance_per_fOhm_m2": 0.3269, "perfect_crystal's_ballistic_conductance_per_fOhm_m2": {"lower Ir": 1.9, "upper Mo3Al": 0.544}, "percent_of_channels_reflected": {"lower Ir": 82.8, "upper Mo3Al": 40.0}, "percent_that_must_reflect_for_want_of_a_channel_at_the_same_wavevector_of_this_cell": {"lower Ir": 72.0, "upper Mo3Al": 1.0}, "change_in_the_resistance_on_every_other_k_point_percent": 2.7}, "LAK": {"specific_resistance_fOhm_m2": 1.89, "conductance_per_fOhm_m2": 0.3289, "perfect_crystal's_ballistic_conductance_per_fOhm_m2": {"lower Ir": 1.85, "upper Mo3Al": 0.567}, "percent_of_channels_reflected": {"lower Ir": 82.2, "upper Mo3Al": 42.0}, "percent_that_must_reflect_for_want_of_a_channel_at_the_same_wavevector_of_this_cell": {"lower Ir": 69.0, "upper Mo3Al": 0.0}, "change_in_the_resistance_on_every_other_k_point_percent": 1.9}, "PBEsol+SOC": {"specific_resistance_fOhm_m2": 1.89, "conductance_per_fOhm_m2": 0.3239, "perfect_crystal's_ballistic_conductance_per_fOhm_m2": {"lower Ir": 1.79, "upper Mo3Al": 0.543}, "percent_of_channels_reflected": {"lower Ir": 81.9, "upper Mo3Al": 40.3}, "percent_that_must_reflect_for_want_of_a_channel_at_the_same_wavevector_of_this_cell": {"lower Ir": 70.0, "upper Mo3Al": 1.0}, "change_in_the_resistance_on_every_other_k_point_percent": 2.8}}, "range_across_methods_as_percent_of_their_mean": 0.6, "what_it_adds_to_a_via_of_10_by_10_nm_in_r²SCAN_ohm": 18.9, "specific_resistance_if_the_join_scattered_every_electron_at_random_from_r²SCAN's_leads_fOhm_m2": 1.17}, "adhesion": {"lower Ir | upper Mo3Al": {"work_of_adhesion_J_m2": {"r²SCAN": 5.25, "PBEsol": 5.49, "RPBE": 4.49}, "work_functions_of_the_parted_faces_in_r²SCAN_eV": {"lower half": 5.55, "upper half": 4.17}}}, "other_low_forms": [{"r²SCAN_energy_over_the_given_form_J_m2": 0.019, "r²SCAN_specific_resistance_fOhm_m2": 1.83}], "with_copper_for_comparison": {"Cu(111) | Ir(111)": {"specific_resistance_fOhm_m2": {"r²SCAN": 0.486, "PBEsol": 0.488, "LAK": 0.503, "PBEsol+SOC": 0.496}, "work_of_adhesion_J_m2": {"r²SCAN": 3.39, "PBEsol": 3.57, "RPBE": 2.62}}, "Cu(111) | Mo-terminated Mo3Al(001)": {"specific_resistance_fOhm_m2": {"r²SCAN": 2.19, "PBEsol": 2.26, "LAK": 2.11}, "work_of_adhesion_J_m2": {"r²SCAN": 3.64, "PBEsol": 3.88, "RPBE": 2.92}}}, "bonds_and_charges_in_r²SCAN": {"lower Ir | upper Mo3Al": {"spacing_of_the_two_first_layers_A": 0.17, "their_ranges_of_heights_A": [0.29, 0.73], "pairs_of_the_two_materials": {"Ir-Al": {"shortest_A": 2.39, "within_3.14_A": {"per_nm2": 8.3, "mean_A": 2.64}}, "Ir-Mo": {"shortest_A": 2.5, "within_3.43_A": {"per_nm2": 58.8, "mean_A": 2.81}}}, "atoms_at_the_interface": {"lower Ir": {"Ir": {"atoms": 11, "mean_bader_charge_e": -0.67, "mean_hirshfeld_moment_muB": 0.0}}, "upper Mo3Al": {"Mo": {"atoms": 4, "mean_bader_charge_e": 0.9, "mean_hirshfeld_moment_muB": 0.0}}}}, "the leads' deeper relaxed planes": {"lower Ir": {"Ir": {"atoms": 30, "mean_bader_charge_e": -0.04, "mean_hirshfeld_moment_muB": 0.0}}, "upper Mo3Al": {"Al": {"atoms": 8, "mean_bader_charge_e": 1.36, "mean_hirshfeld_moment_muB": 0.0}, "Mo": {"atoms": 24, "mean_bader_charge_e": -0.27, "mean_hirshfeld_moment_muB": 0.0}}}, "net_bader_charge_e_per_nm2": {"lower Ir": -8.7, "upper Mo3Al": 8.7}}, "notes": ["The first layers of the lower Ir and the upper Mo3Al interlock, with mean heights under 0.5 Å apart, so that interface has one mixed layer.", "r²SCAN found moments of up to 0.3 μB in the upper half, counting the slab's far faces. The other methods' single points lost them, so those moments may be an artefact of r²SCAN."], "structure": {"about": "The relaxed slab. Its first 30 atoms and its next 28 are perfect crystal, which the lower and the upper lead continue.", "cell_A": [[9.8476, 0.0, 0.0], [0.1885, 9.8439, 0.0], [0.0, 0.0, 32.0]], "atoms_A": [["Ir", 8.193, 6.104, 8.714], ["Ir", 8.899, 8.729, 8.714], ["Ir", 9.418, 1.51, 8.714], ["Ir", 0.277, 4.135, 8.714], ["Ir", 0.984, 6.76, 8.714], ["Ir", 1.69, 9.385, 8.714], ["Ir", 2.209, 2.166, 8.714], ["Ir", 2.916, 4.792, 8.714], ["Ir", 3.622, 7.417, 8.714], ["Ir", 4.141, 0.198, 8.714], ["Ir", 4.847, 2.823, 8.714], ["Ir", 5.554, 5.448, 8.714], ["Ir", 6.261, 8.073, 8.714], ["Ir", 6.779, 0.854, 8.714], ["Ir", 7.486, 3.479, 8.714], ["Ir", 7.779, 7.63, 6.5], ["Ir", 8.297, 0.411, 6.5], ["Ir", 9.004, 3.036, 6.5], ["Ir", 9.711, 5.661, 6.5], ["Ir", 0.57, 8.286, 6.5], ["Ir", 1.088, 1.067, 6.5], ["Ir", 1.795, 3.692, 6.5], ["Ir", 2.502, 6.318, 6.5], ["Ir", 3.209, 8.943, 6.5], ["Ir", 3.727, 1.724, 6.5], ["Ir", 4.434, 4.349, 6.5], ["Ir", 5.14, 6.974, 6.5], ["Ir", 5.847, 9.599, 6.5], ["Ir", 6.365, 2.38, 6.5], ["Ir", 7.072, 5.005, 6.5], ["Al", 8.322, 8.673, 22.475], ["Al", 3.399, 8.673, 22.475], ["Al", 8.228, 3.751, 22.475], ["Al", 3.304, 3.751, 22.475], ["Mo", 0.917, 7.442, 22.475], ["Mo", 5.84, 7.442, 22.475], ["Mo", 0.822, 2.52, 22.475], ["Mo", 5.746, 2.52, 22.475], ["Mo", 0.769, 0.06, 22.475], ["Mo", 5.692, 0.06, 22.475], ["Mo", 0.863, 4.982, 22.475], ["Mo", 5.787, 4.982, 22.475], ["Mo", 8.275, 6.212, 23.715], ["Mo", 3.352, 6.212, 23.715], ["Mo", 8.181, 1.29, 23.715], ["Mo", 3.257, 1.29, 23.715], ["Al", 0.89, 6.212, 24.955], ["Al", 5.813, 6.212, 24.955], ["Al", 0.795, 1.29, 24.955], ["Al", 5.719, 1.29, 24.955], ["Mo", 7.092, 8.669, 24.955], ["Mo", 2.168, 8.669, 24.955], ["Mo", 6.998, 3.747, 24.955], ["Mo", 2.074, 3.747, 24.955], ["Mo", 9.553, 8.676, 24.955], ["Mo", 4.629, 8.676, 24.955], ["Mo", 9.459, 3.754, 24.955], ["Mo", 4.535, 3.754, 24.955], ["Ir", 1.715, 9.32, 15.317], ["Ir", 2.89, 4.854, 15.411], ["Ir", 4.801, 2.909, 15.328], ["Ir", 6.334, 8.142, 15.33], ["Ir", 7.474, 3.524, 15.343], ["Ir", 5.587, 5.528, 15.261], ["Ir", 9.019, 8.701, 15.282], ["Ir", 4.129, 0.242, 15.413], ["Ir", 0.281, 4.07, 15.343], ["Ir", 0.977, 6.65, 15.239], ["Ir", 9.372, 1.51, 15.527], ["Ir", 8.991, 3.056, 13.119], ["Ir", 9.701, 5.654, 13.089], ["Ir", 0.601, 8.285, 13.078], ["Ir", 1.102, 1.086, 13.197], ["Ir", 1.816, 3.662, 13.194], ["Ir", 2.531, 6.336, 13.121], ["Ir", 3.265, 8.935, 13.157], ["Ir", 3.744, 1.743, 13.148], ["Ir", 4.459, 4.374, 13.113], ["Ir", 5.164, 7.034, 13.133], ["Ir", 5.871, 9.649, 13.169], ["Ir", 6.379, 2.368, 13.173], ["Ir", 7.102, 5.035, 13.133], ["Ir", 7.816, 7.625, 13.136], ["Ir", 8.316, 0.421, 13.158], ["Ir", 8.606, 4.564, 10.907], ["Ir", 9.317, 7.203, 10.898], ["Ir", 10.021, 9.811, 10.878], ["Ir", 0.694, 2.603, 10.934], ["Ir", 1.385, 5.231, 10.872], ["Ir", 2.12, 7.858, 10.907], ["Ir", 2.609, 0.659, 10.903], ["Ir", 3.321, 3.266, 10.914], ["Ir", 4.044, 5.898, 10.899], ["Ir", 4.742, 8.511, 10.887], ["Ir", 5.264, 1.298, 10.901], ["Ir", 5.957, 3.94, 10.9], ["Ir", 6.698, 6.545, 10.892], ["Ir", 7.374, 9.18, 10.923], ["Ir", 7.893, 1.949, 10.907], ["Mo", 8.197, 6.192, 16.023], ["Mo", 3.643, 7.375, 15.292], ["Mo", 6.85, 0.885, 15.358], ["Mo", 2.254, 2.097, 15.386], ["Al", 8.163, 8.664, 17.536], ["Al", 3.282, 8.791, 17.49], ["Al", 8.366, 3.767, 17.553], ["Al", 3.4, 3.683, 17.52], ["Mo", 0.833, 7.563, 17.604], ["Mo", 5.749, 7.322, 17.64], ["Mo", 0.886, 2.602, 17.68], ["Mo", 5.84, 2.413, 17.669], ["Mo", 0.643, 0.171, 17.636], ["Mo", 5.799, 9.833, 17.648], ["Mo", 0.952, 5.094, 17.597], ["Mo", 5.876, 4.864, 17.654], ["Mo", 8.261, 6.211, 18.667], ["Mo", 3.347, 6.24, 18.583], ["Mo", 8.186, 1.285, 18.633], ["Mo", 3.222, 1.31, 18.683], ["Al", 0.89, 6.23, 20.026], ["Al", 5.804, 6.187, 20.054], ["Al", 0.792, 1.301, 20.067], ["Al", 5.718, 1.265, 20.061], ["Mo", 7.069, 8.644, 20.017], ["Mo", 2.151, 8.677, 19.983], ["Mo", 7.026, 3.736, 20.017], ["Mo", 2.098, 3.772, 20.012], ["Mo", 9.525, 8.674, 20.0], ["Mo", 4.603, 8.648, 19.988], ["Mo", 9.483, 3.778, 20.009], ["Mo", 4.553, 3.739, 19.992], ["Mo", 8.275, 6.212, 21.246], ["Mo", 3.347, 6.215, 21.2], ["Mo", 8.179, 1.29, 21.217], ["Mo", 3.261, 1.289, 21.221]]}, "run_times": ["r²SCAN relaxation of a bulk crystal, in our DFT code (1 atoms): 6 s on 8 vCPUs (AMD EPYC).", "r²SCAN relaxation of a bulk crystal, in our DFT code (8 atoms): 38 s on 16 vCPUs (Intel Xeon).", "r²SCAN relaxation of the bulk crystals on their common plane lattice, in our DFT code (1 atoms): 268 s on 16 vCPUs (Intel Xeon).", "search for the stack's forms with the learned potentials PET-MAD-XS and PET-MAD, 2 runs (135 atoms): 1,147 to 2,214 s each on 16 vCPUs (AMD EPYC, Intel Xeon).", "r²SCAN relaxation of the stack, in our DFT code, 6 runs (134 to 136 atoms): 864 to 3,352 s each on 16 vCPUs (AMD EPYC, Intel Xeon).", "r²SCAN single point of a strained bulk crystal, in our DFT code (1 atoms): 133 s on 16 vCPUs (AMD EPYC).", "r²SCAN single point, in our DFT code, 2 runs (135 atoms): 560 to 619 s each on one H100.", "r²SCAN relaxation of one of the parted halves, in our DFT code, 2 runs (64 to 75 atoms): 226 to 504 s each on 16 vCPUs (Intel Xeon).", "r²SCAN single point, in our DFT code, 2 runs (64 to 75 atoms): 4,242 to 10,008 s each on 16 vCPUs (Intel Xeon).", "PBEsol relaxation of a bulk crystal, in our DFT code (1 atoms): 5 s on 8 vCPUs (AMD EPYC).", "PBEsol relaxation of a bulk crystal, in our DFT code (8 atoms): 11 s on 16 vCPUs (Intel Xeon).", "PBEsol single point, in our DFT code, 2 runs (64 to 75 atoms): 381 to 2,075 s each on 16 vCPUs (AMD EPYC, Intel Xeon).", "RPBE relaxation of a bulk crystal, in our DFT code (1 atoms): 5 s on 8 vCPUs (AMD EPYC).", "RPBE relaxation of a bulk crystal, in our DFT code (8 atoms): 21 s on 16 vCPUs (AMD EPYC).", "RPBE single point, in our DFT code, 2 runs (64 to 75 atoms): 677 to 1,044 s each on 16 vCPUs (AMD EPYC, Intel Xeon 6975P-C).", "PBEsol single point, in our DFT code (135 atoms): 53 s on one H100.", "RPBE single point, in our DFT code (135 atoms): 58 s on one H100.", "PBEsol single point of a strained bulk crystal, in our DFT code (1 atoms): 73 s on 16 vCPUs (Intel Xeon 6975P-C).", "RPBE single point of a strained bulk crystal, in our DFT code (1 atoms): 180 s on 16 vCPUs (Intel Xeon).", "r²SCAN transmission in our DFT code, 2 runs (306 atoms): 248 to 267 s each on one H100.", "PBEsol transmission in our DFT code (306 atoms): 167 s on one H100.", "LAK transmission in our DFT code (306 atoms): 288 s on one H100.", "PBEsol+SOC transmission in our DFT code (306 atoms): 1,288 s on one H100."]}